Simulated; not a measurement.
{"formula": "CsIO3", "space_group": "Pmn2_1", "property": "band gap", "method": {"name": "HSE06, without phonons or spin–orbit coupling, but for the values that name the coupling", "program": "dft"}, "notes": ["The change that spin–orbit coupling makes to the gap is from HSE06 made self-consistent with it.", "Coordinates of k are in the reciprocal axes of the conventional cell."], "values": {"band_gap_eV": 4.23, "gap_type": "direct", "valence_top_at": "zone-boundary point k = (0, 0.5, 0)", "conduction_bottom_at": "zone-boundary point k = (0, 0.5, 0)", "least_direct_gap_eV": 4.23, "band_gap_with_spin_orbit_eV": 4.15, "least_direct_gap_with_spin_orbit_eV": 4.15}, "measured": ["Measured on CsIO3 (R3m): band gap 4.2 eV (powder)."], "structure": {"cell": {"a": 6.644, "b": 4.676, "c": 6.636}, "sites": [["Cs", "2a", 0, 0.0041, 0], ["I", "2a", 0, 0.522, 0.4829], ["O", "2a", 0, 0.9066, 0.5185], ["O", "4b", 0.2095, 0.4865, 0.3095]], "relaxed_in": "r²SCAN", "starting_structure": "a calculated one from the Materials Project"}, "ground_state": {"method": "r²SCAN", "program": "dft", "energy_above_hull_meV_per_atom": 0, "band_gap_eV": 3.43, "band_gap_with_spin_orbit_eV": 3.35, "magnetic_order": "none"}, "notes_on_the_results": {"on_the_method": {"known_error": "In our tests on crystals other than halides to which it gave 4 to 6 eV, HSE06 missed 14 measured band gaps by 0.4 eV on average, nearly always too narrow, and 28 edges of absorption by as much, either way."}}, "run_times": {"this_property": ["HSE06 single point with band energies (10 atoms, 36 k-points, bands at 2 k-points): 18 s on 16 vCPUs (AMD EPYC).", "HSE06 single point (10 atoms, 16 k-points): 9 s on 16 vCPUs (AMD EPYC).", "HSE06+SOC single point (10 atoms, 16 k-points): 36 s on 16 vCPUs (AMD EPYC).", "Together these used 17 vCPU-minutes."]}}